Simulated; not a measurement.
{"formula": "KF4", "space_group": "P4/mbm", "property": "electric field gradients and quadrupole couplings", "method": {"name": "r²SCAN", "program": "dft", "known_error": "In our tests on 74 crystals, 83 quadrupole couplings of various elements lay typically 10% from the measured ones, and within 25% four times in five, though small ones can be far off."}, "notes": ["The gradients are for atoms at rest. Vzz is the tensor's principal value of largest size. A coupling is the size of eQVzz/h, for the isotope's tabulated quadrupole moment Q (Stone, IAEA, INDC(NDS)-0833, 2021). A site's number counts its element's sites in the structure's order.", "The remaining notes are on the crystal's structure and ground state.", "DFT overbinds the F₃⁻ ion. In our test of the free ion, F⁻ and F₂ bind by 1.03 eV in CCSD(T), but by 1.76 in r²SCAN and 1.24 in HSE06. So a crystal that holds it can seem more stable than it is, by about that difference for each ion. In our tests on three salts of Br₃⁻ and I₃⁻, which are measured from the solid halogens, r²SCAN and HSE06 differed by under 0.1 eV, against 0.6 to 0.7 for those of F₃⁻.", "The gap of a halide in r²SCAN is typically 25 to 35% too narrow, by our tests."], "structure": {"cell": {"a": 9.257, "c": 3.833}, "sites": [["K", "4g", 0.2254, 0.7254, 0], ["F", "4e", 0, 0, 0.1828], ["F", "4h", 0.3877, 0.8877, 0.5], ["F", "8j", 0.0157, 0.7452, 0.5]], "relaxed_in": "r²SCAN", "starting_structure": "a calculated one from the Alexandria database"}, "values": {"sites": {"K": {"Vzz_1e21_V_per_m2": -0.85, "asymmetry": 0.8, "Vzz_axis": "along c", "isotope": "39K", "quadrupole_coupling_size_MHz": 1.25, "highest_NQR_line_MHz": 0.686}, "F1": {"Vzz_1e21_V_per_m2": 62.2, "asymmetry": 0.0}, "F2": {"Vzz_1e21_V_per_m2": 56.4, "asymmetry": 0.01}, "F3": {"Vzz_1e21_V_per_m2": 30.4, "asymmetry": 0.03}}}, "ground_state": {"method": "r²SCAN", "program": "dft", "energy_above_hull_meV_per_atom": 75, "magnetic_order": "none"}, "run_times": {"this_property": ["r²SCAN single point with electric field gradients (20 atoms, 108 k-points): 23 s on 4 vCPUs (Intel Xeon)."]}}